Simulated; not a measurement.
{"formula": "Ti3S4", "space_group": "C2/m", "property": "phonon-limited electrical resistivity", "method": {"name": "An attempt at harmonic phonons and their coupling to each spin's electrons by linear response in PBEsol, without spin–orbit coupling, and then at the Boltzmann equation with the spins held as they came out, whose result our own script scales to the converged plasma energies", "program": "dft"}, "notes": ["Magnons and disorder of the spins are left out. They add to the resistivity and mix the two spins' currents, the more so the nearer the ordering temperature is, which isn't calculated here.", "These numbers are for spins that are held in order, which can itself make directions differ. If the real crystal orders only below 300 K, or not at all, then at 300 K its current isn't polarised, and any disordered moments may scatter more than the phonons do.", "It's in PBEsol since we don't run r²SCAN's linear response on magnets.", "The remaining notes are on the crystal's structure and ground state.", "Without a U, r²SCAN can turn an insulating sulfide or selenide with moments into a metal, as r²SCAN did GaV₄S₈ in our tests, though most such metals had no gap in HSE06 either.", "r²SCAN can give a metal moments that are too large, or that the real one lacks, and can choose the wrong order."], "caution": "Some of these results are doubtful; see the notes after them.", "structure": {"cell": {"a": 13.25, "b": 3.378, "c": 6.015, "beta": 116.56}, "sites": [["Ti", "2a", 0, 0, 0], ["Ti", "4i", 0.2548, 0, 0.2778], ["S", "4i", 0.1208, 0, 0.4502], ["S", "4i", 0.3691, 0, 0.0335]], "relaxed_in": "r²SCAN", "starting_structure": "a calculated one from the Alexandria database"}, "values": {"resistivity_300K_microohm_cm": null}, "ground_state": {"method": "r²SCAN", "program": "dft", "energy_above_hull_meV_per_atom": 35, "magnetic_order": "ferromagnetic", "kind_of_order_is_decided_in_this_method": false}, "notes_on_the_results": {"notes": ["No value is given. PBEsol loses or turns 49% of its moments, so the response would be of another state than the ground state's. Either state may be the real one.", "The run's numbers follow all the same. They may be far off.", "The DFT code relaxed the crystal again in PBEsol, starting from the ground state's magnetic order, where its volume is 4.8% smaller. The moments within its atoms' spheres are 49% below the ground state's, and its net moment is 0.67 μB per formula unit, against the ground state's 1.21. Linear response gave its harmonic phonons and their coupling to each spin's electrons, on a mesh that stands for a supercell 12 Å wide.", "With the spins held as they came out, the Boltzmann equation gives a perfect crystal 112 μΩ cm from phonons at 300 K, as the inverse of its mean conductivity. Its principal values are 94.7, 106 and 148. The mean free path, weighted by the current, is 2.27 nm. That is so short that a real crystal's resistivity would begin to saturate.", "Carriers, in PBEsol: those of the majority spin have a plasma energy of 1.69 eV and 0.54 states per eV per atom, with λ = 0.74 and λ_tr = 0.79. Those of the minority have a plasma energy of 1.89 eV and 0.28 states per eV per atom, with λ = 0.52 and λ_tr = 0.59. λ_tr counts each collision by how much it turns the current.", "By Ziman's formula, each spin's conductivity goes as its plasma energy squared over λ_tr. If only phonons scatter, and no collision flips a spin, the current's spin polarisation is then −25% in the mean over directions, and runs from −45% to −4% with the direction.", "By Drude's formula, the resistivity is scaled from the plasma energies on the Fermi surface's mesh to the converged ones. On half as many points along each axis of that mesh, it differs by up to 2%. For any spin that carries much of the current, the full mesh's density of states is within 3% of the converged one. The phonons' own mesh wasn't refined. The phonons were calculated directly at none of the wavevectors that would double the primitive cell, so an instability there could be missed.", "The remaining notes are on the crystal's structure and ground state.", "The crystal lies 35 meV per atom above another structure of this formula, one built by analogy with a form of Ti₃Se₄, in space group P6_3/m.", "The magnetic order is undecided, since the lowest states are too close to rank with confidence."], "on_the_method": {"known_error": "It leaves out magnons and disorder of the spins, and in our tests it gave 0.24 to 0.79 times the measured resistivities of seven magnets that are ordered at 300 K, and Fe's current a polarisation of 21%, against 77% measured in a film (arXiv:2412.20531). Those runs had passed the checks that this one failed."}}, "run_times": {"this_property": ["PBEsol single point (7 atoms, 80 k-points, spin-polarised): 7 s on 4 vCPUs (Intel Xeon).", "PBEsol single point (7 atoms, 972 k-points, spin-polarised): 21 s on 16 vCPUs (Intel Xeon).", "PBEsol relaxation (7 atoms, 384 k-points, spin-polarised, 7 steps): 17 s on 16 vCPUs (Intel Xeon).", "PBEsol DFPT electron–phonon coupling with its ground state and Boltzmann resistivity (7 atoms, 405 k-points, 15-point q-mesh, 7,680-point fine k- and q-mesh, spin-polarised): 53 min on 60 vCPUs (Intel Xeon).", "Together these used 54 vCPU-hours."]}}